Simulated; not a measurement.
{"formula": "Sc4SnSbN", "space_group": "Cmcm", "property": "relaxed structure and formation energy", "method": {"name": "r²SCAN", "program": "dft", "known_error": "On compounds other than oxides and halides in our tests, it missed measured formation enthalpies by 0.06 eV per atom and volumes by 1.6% on average. Its competing phases and elements may have used any of our builds. Put on one zero, their energies agreed within 0.13 meV per atom in nine of ten, but about one magnetic run in fifty ended in another state."}, "notes": ["A learned potential took the relaxation's first steps, and DFT finished it. No distortion of lower symmetry was looked for, except any that an order of spins or orbitals brings, so the crystal may be unstable against one.", "The values with spin–orbit coupling rest on a further run, with no atom moved and the spins started along c. All the others leave it out.", "The hull is built from a list of measured and predicted phases of these elements, in the same method. Most of those were relaxed by a learned potential and then loosely by DFT, which in a few left the potential's cell as it was.", "In our tests the cohesive energies of 22 transition metals missed by 0.4 eV per atom on average, and a compound carries its elements' errors in proportion.", "The states at the Fermi level are averaged over about 0.1 eV.", "A label such as Sc1 counts that element's sites, in the structure's order.", "Our list of phases has no other structure of this formula, so none was compared."], "caution": "Some of these results are doubtful; see the notes after them.", "structure": {"cell": {"a": 6.152, "b": 15, "c": 6.153}, "sites": [["Sc", "4c", 0, 0.0939, 0.25], ["Sc", "4c", 0, 0.4065, 0.25], ["Sc", "8d", 0.25, 0.25, 0], ["Sn", "4c", 0, 0.6048, 0.25], ["Sb", "4c", 0, 0.8946, 0.25], ["N", "4c", 0, 0.2498, 0.25]], "relaxed_in": "r²SCAN", "before_relaxation": {"source": "a calculated one from the Alexandria database", "space_group": "Cmcm", "cell": {"a": 6.192, "b": 14.978, "c": 6.188}, "sites": [["Sc", "4c", 0, 0.0961, 0.25], ["Sc", "4c", 0, 0.4038, 0.25], ["Sc", "8d", 0.25, 0.25, 0], ["Sn", "4c", 0, 0.6039, 0.25], ["Sb", "4c", 0, 0.8954, 0.25], ["N", "4c", 0, 0.2503, 0.25]]}}, "values": {"formation_energy_eV_per_atom": -1.222, "energy_above_hull_meV_per_atom": 33, "cohesive_energy_eV_per_atom": 5.04, "band_gap_eV": 0.0, "states_at_fermi_level_per_eV_per_atom": 0.46, "unenhanced_sommerfeld_coefficient_mJ_per_K2_per_mol_of_atoms": 1.09, "density_g_per_cm3": 5.08, "volume_Å3_per_atom": 20.28, "magnetic_order": "ferromagnetic", "kind_of_order_is_decided_in_this_method": true, "net_moment_μB_per_formula_unit": 1.61, "formation_energy_with_spin_orbit_eV_per_atom": -1.222, "band_gap_with_spin_orbit_eV": 0.0, "states_at_fermi_level_with_spin_orbit_per_eV_per_atom": 0.46, "dimensions_of_bonding": 3, "is_polar": false, "nearest_neighbours_Å": {"Sc–N": 2.18, "Sc–Sn": 2.98, "Sc–Sb": 2.99}, "neighbours": {"Sc1": "1 N at 2.34 Å, 3 Sb (1 at 2.99 and 2 at 3.08 Å), 2 Sn at 3.08 Å and 4 Sc at 3.20 Å", "Sc2": "1 N at 2.35 Å, 3 Sn (1 at 2.98 and 2 at 3.08 Å), 2 Sb at 3.08 Å and 4 Sc at 3.20 Å", "Sc3": "2 N at 2.18 Å (180° apart), 2 Sb at 3.07 Å, 8 Sc (4 at 3.08 and 4 at 3.20 Å) and 2 Sn at 3.08 Å", "Sn": "9 Sc (1 at 2.98 and 8 at 3.08 Å)", "Sb": "9 Sc (1 at 2.99, 4 at 3.07 and 4 at 3.08 Å)", "N": "6 Sc (4 at 2.18, 1 at 2.34 and 1 at 2.35 Å) [NSc₆ octahedron]"}, "lowest_mixture_of_other_formulas": [{"formula": "Sc5Sn3", "space_group": "P6_3/mcm", "share_of_atoms": 0.381, "formation_energy_eV_per_atom": -0.753, "structure_is_from": "the Materials Project"}, {"formula": "ScN", "space_group": "Fm-3m", "share_of_atoms": 0.286, "formation_energy_eV_per_atom": -2.18, "structure_is_from": "the Materials Project"}, {"formula": "Sc5Sb3", "space_group": "Pnma", "share_of_atoms": 0.191, "formation_energy_eV_per_atom": -0.973, "structure_is_from": "the Materials Project"}, {"formula": "ScSb", "space_group": "Fm-3m", "share_of_atoms": 0.143, "formation_energy_eV_per_atom": -1.121, "structure_is_from": "the Materials Project"}], "energy_above_that_mixture_meV_per_atom": 33}, "notes_on_the_results": {"notes": ["The formation energy is relative to hcp Sc (ferromagnetic in r²SCAN, unlike the real metal; the moments lower that metal by about 40 meV per Sc atom), grey Sn, rhombohedral Sb and N₂ molecules.", "DFT often gives a metal weak moments that the real one lacks, so this one's may not be real."]}, "run_times": {"relaxation_and_ground_state": ["The learned potential PET-MAD, first guess at the structure, which DFT may not use (14 atoms): 12 s on 4 vCPUs (AMD EPYC).", "r²SCAN single point, 2 runs (14 atoms): 16 s (120 k-points, light settings) and 24 s (36 k-points, spin-polarised) on 4 vCPUs (AMD EPYC).", "r²SCAN single point, 9 runs (14 atoms): from 10 s to 29 s (both of those: 120 k-points, spin-polarised, light settings) on 16 vCPUs (AMD EPYC), summing to 2.6 min.", "r²SCAN relaxation, 2 runs (14 atoms, 144 k-points): 17 s (6 steps) and 23 s (spin-polarised, 5 steps) on 16 vCPUs (AMD EPYC).", "r²SCAN single point with band energies (14 atoms, 320 k-points, bands at 166 k-points, spin-polarised): 41 s on 16 vCPUs (AMD EPYC).", "r²SCAN single point with density of states (14 atoms, 72 k-points, 576-point k-mesh for the density of states, spin-polarised): 21 s on 16 vCPUs (AMD EPYC).", "r²SCAN+SOC single point with density of states (14 atoms, 72 k-points, 576-point k-mesh for the density of states): 72 s on 16 vCPUs (Intel Xeon).", "Together these used 92 vCPU-minutes."]}}